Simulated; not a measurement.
{"formula": "CaRu3O12", "space_group": "R3c", "property": "magnetic moments under pressure", "method": {"name": "r²SCAN, from cells of slightly less and more volume with the shape and atoms relaxed, at 0 K", "program": "dft", "known_error": "In our tests of r²SCAN on three strongly magnetic metals, the net moment's fall with pressure was within 12% of the measured one in two of them, but three times too small in YFe₂, and in 29 crystals whose d ln m/d ln V was 1 or more, another meta-GGA found no magnetic order in half, and typically differed by a factor of two in the rest."}, "notes": ["The remaining notes are on the crystal's structure and ground state.", "Without a U, r²SCAN can turn an insulating oxide or halide with moments into a metal.", "r²SCAN can give a metal moments that are too large, or that the real one lacks, and can choose the wrong order."], "caution": "Some of these results are doubtful; see the notes after them.", "structure": {"cell": {"a": 9.501, "c": 22.873}, "sites": [["Ca", "6a", 0, 0, 0], ["Ru", "18b", 0.0457, 0.3056, 0.3717], ["O", "18b", 0.0398, 0.2067, 0.4357], ["O", "18b", 0.1322, 0.4279, 0.7101], ["O", "18b", 0.161, 0.4873, 0.9824], ["O", "18b", 0.2073, 0.1084, 0.6907]], "relaxed_in": "r²SCAN", "starting_structure": "a calculated one from the Alexandria database"}, "values": {"log_moment_slope_with_log_volume": 0.06, "hydrostatic_bulk_modulus_GPa": 6.5}, "ground_state": {"method": "r²SCAN", "program": "dft", "energy_above_hull_meV_per_atom": 134, "magnetic_order": "ferromagnetic"}, "notes_on_the_results": {"notes": ["With 2% less and more volume (steps of 0.02 in ln V), and the shape and atoms relaxed, in the same magnetic order, the pressure changes by +0.14 and −0.12 GPa, which is a bulk modulus of 6.5 GPa. Each 1% of volume changes a by 0.27% and c by 0.47%.", "The integral of the spin density's size, which is 0.14 μB per atom, changes by −0.14% when squeezed and by +0.10% when stretched, so d ln m/d ln V is 0.06. The net moment doesn't change.", "Its elastic constants didn't settle whether the structure is mechanically stable, and these results are for it with its symmetry kept.", "The remaining notes are on the crystal's structure and ground state.", "The ground state's Fermi level lies about 0.3 eV above a gap of about 2.4 eV, with 4 electrons between them for every 32 atoms."]}, "run_times": {"this_property": ["r²SCAN relaxation in a fixed cell, 7 runs (32 atoms, 196 k-points, spin-polarised): from 1.7 min (2 steps) to 4.1 min (3 steps) on 16 vCPUs (AMD EPYC), summing to 19 min."]}}